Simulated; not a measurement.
{"formula": "Sc6Mg2C", "space_group": "Fm-3m", "property": "Bader charges", "method": {"name": "r²SCAN, with Bader's analysis of the density", "program": "our DFT code", "known_error": "In our tests on over 100 crystals, our DFT code's and VASP's mean charges of an element differed by 0.01 e in the median, and by about 0.3 e at most, in perchlorates, where our DFT code's match a calculation with all the electrons."}, "notes": ["A Bader charge is not an oxidation state: in a salt it's usually smaller, and in an alloy it also counts how the atoms share the space.", "Our own script averages the atoms' charges, and gives any maximum of the density on a bond between two like atoms of a non-metal or metalloid to those atoms.", "Electrons between the atoms, as in an electride, count as an atom's unless the density has a maximum there."], "caution": "The crystal's structure or ground state is in some doubt; see the notes after the results.", "values": {"mean_charges_e": {"Sc": 1.02, "Mg": -1.37, "C": -2.67}, "mean_basin_volumes_Å3": {"Sc": 17.3, "Mg": 33.4, "C": 20.3}, "electrons_outside_the_atoms_per_formula_unit": 0.72}, "structure": {"cell": {"a": 9.241}, "sites": [["Sc", "24e", 0.2436, 0, 0], ["Mg", "8c", 0.25, 0.25, 0.25], ["C", "4a", 0, 0, 0]], "relaxed_in": "r²SCAN", "starting_structure": "a calculated one from the Alexandria database"}, "ground_state": {"method": "r²SCAN", "program": "our DFT code", "energy_above_hull_meV_per_atom": 0, "magnetic_order": "ferromagnetic", "kind_of_order_is_decided_in_this_method": false}, "notes_on_the_results": {"notes": ["The density has maxima away from the nuclei, whose 0.72 electrons per formula unit belong to no atom.", "The basins leave out 3% of the cell, where the density is under 0.001 electrons per bohr³ or belongs to no atom.", "The remaining notes are on the crystal's structure and ground state.", "The magnetic order is undecided, since a rougher run with opposed spins, which are slight within the atomic spheres, ended near or below parallel spins and wasn't followed up. DFT often gives a metal weak moments that the real one lacks, so this one's may not be real."]}, "run_times": {"this_property": ["Our DFT code, r²SCAN single point with Bader charges (9 atoms, 432 k-points, spin-polarised): 27 s on 4 vCPUs (AMD EPYC)."]}}